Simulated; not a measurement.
{"series": "the N vacancy in a stack of Al₂SiO₅ on GaN(0001), by its depth at interface 1, the Ga face, (0001), of GaN under Al₂SiO₅", "what_changes": "its depth, and with it the local bonds and strain, and the potential of any built-in field, which in a glass is an accident of this small cell", "about": "These values are gathered from the members' own records, and the series may have further members that aren't given here. A pair of members is compared in the methods that have both. The methods disagree on it if two put it in opposite orders, each by more than any stated margin, and it's otherwise too close to tell if one is within that margin. Signs are counted likewise. A percentage is null where the mean size is within the margin. Agreement between methods doesn't show that they're right.", "quantities": [{"quantity": "the level +3/+2, in eV over the valence edge of GaN", "methods_and_checks": ["Plane-wave PAW DFT, with waves that fade out about a cutoff of 510 eV and end at 561, the one k-point (¼, ¼, ¼) and 0.01 eV of Gaussian smearing. The meta-GGA r²SCAN and the screened hybrid HSE06 each relaxed all the atoms, at a fixed lattice. Each cell is a periodic stack of 200 to 350 atoms or so, and a charge's images are corrected for in a model of layered dielectrics. Each charge has the lowest form that a search found near that site with the charge kept at the defect. Where a level lies outside the stack's gap, one of its charges is only metastable, and may lie several eV over a form that gives its carrier to the bands. A layer's band edges are calculated apart, in the same functional on a k-mesh, and lined up by the potential at its inner atoms. They are the bulk material's, and lack a thin layer's confinement, though a monolayer's are those of the lone sheet. A crystal's have r²SCAN's shift from spin–orbit coupling, which nothing else has, and a glass's lie in the tails of its bands. Against 10 measured levels of dangling bonds at Si and SiC under SiO₂, HSE06 was 0.58 eV off on average (28% of the gap). That failed our check, as it did no better between like cases than predicting no change. On Si its +1/0 levels were on average 0.31 eV too low (28%), and its 0/−1 levels 0.13 eV too high (12%). On SiC those of a C adatom over a second-layer C, which may not be the measured centre, were 2.01 eV too high (62%). On the hollow site, which was tried afterwards, its +1/0 level was 0.43 eV too low (13%), and its 0/−1 level 0.92 eV too high (28%). Against 46 measured levels of main-group defects in bulk crystals, placed in the middle of such stacks' channels, HSE06 gave a value for 43, and was 0.13 eV off on average (7% of the gap). That missed our marks, but beat predicting no change between like cases. Against 24 measured levels of transition metals placed likewise, HSE06 was 0.18 eV off on average (13% of the gap). That passed our check. Against 9 measured levels in insulators, which are less surely assigned, HSE06 gave a value for 7, and was 0.54 eV off on average (8% of the insulator's calculated gap), mostly too low. That missed our marks, but beat predicting no change between like cases. Against 36 measured valence offsets at insulators, HSE06 was 0.73 eV off on average (36% of their size), mostly too low. That missed our marks, but beat predicting no change between like cases. HSE06's isotropic hyperfine couplings were a median of 22% from 9 measured ones. That missed our marks, but beat predicting no change between like cases."], "members": [{"member": "6.2 Å into the GaN from interface 2, the N face, (000-1), of GaN under Al₂SiO₅ (at N61, which was bonded to four Ga)", "note": "In HSE06 these two charges are never the lowest together.", "HSE06": 0.49, "HISS": 0.88, "TASK": 0.0, "r²SCAN": -0.09}, {"member": "4.1 Å into the GaN from interface 1, the Ga face, (0001), of GaN under Al₂SiO₅ (at N98, which was bonded to four Ga)", "note": "In HSE06 these two charges are never the lowest together.", "HSE06": 0.45, "HISS": 0.85, "TASK": -0.04, "r²SCAN": -0.13}, {"member": "1.5 Å into the GaN from interface 1, the Ga face, (0001), of GaN under Al₂SiO₅ (at N122, which was bonded to four Ga)", "note": "In HSE06 these two charges are never the lowest together. In HSE06's charge +3, +2 and +1 a neighbouring O has moved into the vacant site and left its own, which makes another defect. So a level between such a charge and another joins two different defects. In HSE06 these atoms have left their sites in the clean stack, by up to 2.6 Å: in charge +3, O217; in charge +2, O158 and O217. The energies and levels of such a charge include that rearrangement. In HSE06's charge +2 the stack has rebonded well beyond the defect, and an atom over 5 Å away has moved by over 1 Å. Its energy and levels include that rearrangement. A cell of twice the area moves HSE06's energy of charge +3 by -0.42 eV and +2 by -0.20 eV, so the values aren't converged to better than that. In a cell of twice the area, charge +3 and +2 relaxed to other bonds, which is part of its change there. In a cell of twice the area, charge −2 didn't stay at the defect or gave no result, so it may be bound only by the small cell.", "HSE06": 2.47, "HISS": 2.93, "TASK": 1.97, "r²SCAN": 1.81}], "agreement": {"margin": 0.05, "HISS against HSE06": {"on_each_member's_sign": {"agree": 3, "disagree": 0}, "on_each_pair's_order": {"agree": 2, "disagree": 0, "too_close_to_tell": 1}, "mean_difference": 0.417, "mean_absolute_difference_as_percent_of_the_mean_size": 36.7, "mean_absolute_difference_in_changes_between_members_as_percent_of_their_mean_size": 3.5}, "TASK against HSE06": {"on_each_member's_sign": {"agree": 1, "disagree": 0, "too_close_to_tell": 2}, "on_each_pair's_order": {"agree": 2, "disagree": 0, "too_close_to_tell": 1}, "mean_difference": -0.493, "mean_absolute_difference_as_percent_of_the_mean_size": 43.4, "mean_absolute_difference_in_changes_between_members_as_percent_of_their_mean_size": 0.5}, "r²SCAN against HSE06": {"on_each_member's_sign": {"agree": 1, "disagree": 2}, "on_each_pair's_order": {"agree": 2, "disagree": 0, "too_close_to_tell": 1}, "mean_difference": -0.607, "mean_absolute_difference_as_percent_of_the_mean_size": 53.4, "mean_absolute_difference_in_changes_between_members_as_percent_of_their_mean_size": 4.0}}}, {"quantity": "the level +3/+1, in eV over the valence edge of GaN", "methods_and_checks": ["Plane-wave PAW DFT, with waves that fade out about a cutoff of 510 eV and end at 561, the one k-point (¼, ¼, ¼) and 0.01 eV of Gaussian smearing. The meta-GGA r²SCAN and the screened hybrid HSE06 each relaxed all the atoms, at a fixed lattice. Each cell is a periodic stack of 200 to 350 atoms or so, and a charge's images are corrected for in a model of layered dielectrics. Each charge has the lowest form that a search found near that site with the charge kept at the defect. Where a level lies outside the stack's gap, one of its charges is only metastable, and may lie several eV over a form that gives its carrier to the bands. A layer's band edges are calculated apart, in the same functional on a k-mesh, and lined up by the potential at its inner atoms. They are the bulk material's, and lack a thin layer's confinement, though a monolayer's are those of the lone sheet. A crystal's have r²SCAN's shift from spin–orbit coupling, which nothing else has, and a glass's lie in the tails of its bands. Against 10 measured levels of dangling bonds at Si and SiC under SiO₂, HSE06 was 0.58 eV off on average (28% of the gap). That failed our check, as it did no better between like cases than predicting no change. On Si its +1/0 levels were on average 0.31 eV too low (28%), and its 0/−1 levels 0.13 eV too high (12%). On SiC those of a C adatom over a second-layer C, which may not be the measured centre, were 2.01 eV too high (62%). On the hollow site, which was tried afterwards, its +1/0 level was 0.43 eV too low (13%), and its 0/−1 level 0.92 eV too high (28%). Against 46 measured levels of main-group defects in bulk crystals, placed in the middle of such stacks' channels, HSE06 gave a value for 43, and was 0.13 eV off on average (7% of the gap). That missed our marks, but beat predicting no change between like cases. Against 24 measured levels of transition metals placed likewise, HSE06 was 0.18 eV off on average (13% of the gap). That passed our check. Against 9 measured levels in insulators, which are less surely assigned, HSE06 gave a value for 7, and was 0.54 eV off on average (8% of the insulator's calculated gap), mostly too low. That missed our marks, but beat predicting no change between like cases. Against 36 measured valence offsets at insulators, HSE06 was 0.73 eV off on average (36% of their size), mostly too low. That missed our marks, but beat predicting no change between like cases. HSE06's isotropic hyperfine couplings were a median of 22% from 9 measured ones. That missed our marks, but beat predicting no change between like cases."], "members": [{"member": "6.2 Å into the GaN from interface 2, the N face, (000-1), of GaN under Al₂SiO₅ (at N61, which was bonded to four Ga)", "HSE06": 0.42, "HISS": 0.81, "TASK": -0.11, "r²SCAN": -0.13}, {"member": "4.1 Å into the GaN from interface 1, the Ga face, (0001), of GaN under Al₂SiO₅ (at N98, which was bonded to four Ga)", "HSE06": 0.42, "HISS": 0.83, "TASK": -0.11, "r²SCAN": -0.13}, {"member": "1.5 Å into the GaN from interface 1, the Ga face, (0001), of GaN under Al₂SiO₅ (at N122, which was bonded to four Ga)", "note": "In HSE06's charge +3, +2 and +1 a neighbouring O has moved into the vacant site and left its own, which makes another defect. So a level between such a charge and another joins two different defects. In HSE06 these atoms have left their sites in the clean stack, by up to 2.6 Å: in charge +3, O217; in charge +2, O158 and O217. The energies and levels of such a charge include that rearrangement. In HSE06's charge +2 the stack has rebonded well beyond the defect, and an atom over 5 Å away has moved by over 1 Å. Its energy and levels include that rearrangement. A cell of twice the area moves HSE06's energy of charge +3 by -0.42 eV and +2 by -0.20 eV, so the values aren't converged to better than that. In a cell of twice the area, charge +3 and +2 relaxed to other bonds, which is part of its change there. In a cell of twice the area, charge −2 didn't stay at the defect or gave no result, so it may be bound only by the small cell.", "HSE06": 2.12, "HISS": 2.6, "TASK": 1.85, "r²SCAN": 1.52}], "agreement": {"margin": 0.05, "HISS against HSE06": {"on_each_member's_sign": {"agree": 3, "disagree": 0}, "on_each_pair's_order": {"agree": 2, "disagree": 0, "too_close_to_tell": 1}, "mean_difference": 0.427, "mean_absolute_difference_as_percent_of_the_mean_size": 43.2, "mean_absolute_difference_in_changes_between_members_as_percent_of_their_mean_size": 5.3}, "TASK against HSE06": {"on_each_member's_sign": {"agree": 1, "disagree": 2}, "on_each_pair's_order": {"agree": 2, "disagree": 0, "too_close_to_tell": 1}, "mean_difference": -0.443, "mean_absolute_difference_as_percent_of_the_mean_size": 44.9, "mean_absolute_difference_in_changes_between_members_as_percent_of_their_mean_size": 15.3}, "r²SCAN against HSE06": {"on_each_member's_sign": {"agree": 1, "disagree": 2}, "on_each_pair's_order": {"agree": 2, "disagree": 0, "too_close_to_tell": 1}, "mean_difference": -0.567, "mean_absolute_difference_as_percent_of_the_mean_size": 57.4, "mean_absolute_difference_in_changes_between_members_as_percent_of_their_mean_size": 2.9}}}, {"quantity": "the level +2/+1, in eV over the valence edge of GaN", "methods_and_checks": ["Plane-wave PAW DFT, with waves that fade out about a cutoff of 510 eV and end at 561, the one k-point (¼, ¼, ¼) and 0.01 eV of Gaussian smearing. The meta-GGA r²SCAN and the screened hybrid HSE06 each relaxed all the atoms, at a fixed lattice. Each cell is a periodic stack of 200 to 350 atoms or so, and a charge's images are corrected for in a model of layered dielectrics. Each charge has the lowest form that a search found near that site with the charge kept at the defect. Where a level lies outside the stack's gap, one of its charges is only metastable, and may lie several eV over a form that gives its carrier to the bands. A layer's band edges are calculated apart, in the same functional on a k-mesh, and lined up by the potential at its inner atoms. They are the bulk material's, and lack a thin layer's confinement, though a monolayer's are those of the lone sheet. A crystal's have r²SCAN's shift from spin–orbit coupling, which nothing else has, and a glass's lie in the tails of its bands. Against 10 measured levels of dangling bonds at Si and SiC under SiO₂, HSE06 was 0.58 eV off on average (28% of the gap). That failed our check, as it did no better between like cases than predicting no change. On Si its +1/0 levels were on average 0.31 eV too low (28%), and its 0/−1 levels 0.13 eV too high (12%). On SiC those of a C adatom over a second-layer C, which may not be the measured centre, were 2.01 eV too high (62%). On the hollow site, which was tried afterwards, its +1/0 level was 0.43 eV too low (13%), and its 0/−1 level 0.92 eV too high (28%). Against 46 measured levels of main-group defects in bulk crystals, placed in the middle of such stacks' channels, HSE06 gave a value for 43, and was 0.13 eV off on average (7% of the gap). That missed our marks, but beat predicting no change between like cases. Against 24 measured levels of transition metals placed likewise, HSE06 was 0.18 eV off on average (13% of the gap). That passed our check. Against 9 measured levels in insulators, which are less surely assigned, HSE06 gave a value for 7, and was 0.54 eV off on average (8% of the insulator's calculated gap), mostly too low. That missed our marks, but beat predicting no change between like cases. Against 36 measured valence offsets at insulators, HSE06 was 0.73 eV off on average (36% of their size), mostly too low. That missed our marks, but beat predicting no change between like cases. HSE06's isotropic hyperfine couplings were a median of 22% from 9 measured ones. That missed our marks, but beat predicting no change between like cases."], "members": [{"member": "6.2 Å into the GaN from interface 2, the N face, (000-1), of GaN under Al₂SiO₅ (at N61, which was bonded to four Ga)", "note": "In HSE06 these two charges are never the lowest together.", "HSE06": 0.35, "HISS": 0.74, "TASK": -0.22, "r²SCAN": -0.16}, {"member": "4.1 Å into the GaN from interface 1, the Ga face, (0001), of GaN under Al₂SiO₅ (at N98, which was bonded to four Ga)", "note": "In HSE06 these two charges are never the lowest together.", "HSE06": 0.38, "HISS": 0.8, "TASK": -0.18, "r²SCAN": -0.14}, {"member": "1.5 Å into the GaN from interface 1, the Ga face, (0001), of GaN under Al₂SiO₅ (at N122, which was bonded to four Ga)", "note": "In HSE06 these two charges are never the lowest together. In HSE06's charge +3, +2 and +1 a neighbouring O has moved into the vacant site and left its own, which makes another defect. So a level between such a charge and another joins two different defects. In HSE06 these atoms have left their sites in the clean stack, by up to 2.6 Å: in charge +3, O217; in charge +2, O158 and O217. The energies and levels of such a charge include that rearrangement. In HSE06's charge +2 the stack has rebonded well beyond the defect, and an atom over 5 Å away has moved by over 1 Å. Its energy and levels include that rearrangement. A cell of twice the area moves HSE06's energy of charge +3 by -0.42 eV and +2 by -0.20 eV, so the values aren't converged to better than that. In a cell of twice the area, charge +3 and +2 relaxed to other bonds, which is part of its change there. In a cell of twice the area, charge −2 didn't stay at the defect or gave no result, so it may be bound only by the small cell.", "HSE06": 1.77, "HISS": 2.27, "TASK": 1.73, "r²SCAN": 1.24}], "agreement": {"margin": 0.05, "HISS against HSE06": {"on_each_member's_sign": {"agree": 3, "disagree": 0}, "on_each_pair's_order": {"agree": 2, "disagree": 0, "too_close_to_tell": 1}, "mean_difference": 0.437, "mean_absolute_difference_as_percent_of_the_mean_size": 52.4, "mean_absolute_difference_in_changes_between_members_as_percent_of_their_mean_size": 7.7}, "TASK against HSE06": {"on_each_member's_sign": {"agree": 1, "disagree": 2}, "on_each_pair's_order": {"agree": 2, "disagree": 0, "too_close_to_tell": 1}, "mean_difference": -0.39, "mean_absolute_difference_as_percent_of_the_mean_size": 46.8, "mean_absolute_difference_in_changes_between_members_as_percent_of_their_mean_size": 37.3}, "r²SCAN against HSE06": {"on_each_member's_sign": {"agree": 1, "disagree": 2}, "on_each_pair's_order": {"agree": 2, "disagree": 0, "too_close_to_tell": 1}, "mean_difference": -0.52, "mean_absolute_difference_as_percent_of_the_mean_size": 62.4, "mean_absolute_difference_in_changes_between_members_as_percent_of_their_mean_size": 1.4}}}, {"quantity": "the level +1/0, in eV over the valence edge of GaN", "methods_and_checks": ["Plane-wave PAW DFT, with waves that fade out about a cutoff of 510 eV and end at 561, the one k-point (¼, ¼, ¼) and 0.01 eV of Gaussian smearing. The meta-GGA r²SCAN and the screened hybrid HSE06 each relaxed all the atoms, at a fixed lattice. Each cell is a periodic stack of 200 to 350 atoms or so, and a charge's images are corrected for in a model of layered dielectrics. Each charge has the lowest form that a search found near that site with the charge kept at the defect. Where a level lies outside the stack's gap, one of its charges is only metastable, and may lie several eV over a form that gives its carrier to the bands. A layer's band edges are calculated apart, in the same functional on a k-mesh, and lined up by the potential at its inner atoms. They are the bulk material's, and lack a thin layer's confinement, though a monolayer's are those of the lone sheet. A crystal's have r²SCAN's shift from spin–orbit coupling, which nothing else has, and a glass's lie in the tails of its bands. Against 10 measured levels of dangling bonds at Si and SiC under SiO₂, HSE06 was 0.58 eV off on average (28% of the gap). That failed our check, as it did no better between like cases than predicting no change. On Si its +1/0 levels were on average 0.31 eV too low (28%), and its 0/−1 levels 0.13 eV too high (12%). On SiC those of a C adatom over a second-layer C, which may not be the measured centre, were 2.01 eV too high (62%). On the hollow site, which was tried afterwards, its +1/0 level was 0.43 eV too low (13%), and its 0/−1 level 0.92 eV too high (28%). Against 46 measured levels of main-group defects in bulk crystals, placed in the middle of such stacks' channels, HSE06 gave a value for 43, and was 0.13 eV off on average (7% of the gap). That missed our marks, but beat predicting no change between like cases. Against 24 measured levels of transition metals placed likewise, HSE06 was 0.18 eV off on average (13% of the gap). That passed our check. Against 9 measured levels in insulators, which are less surely assigned, HSE06 gave a value for 7, and was 0.54 eV off on average (8% of the insulator's calculated gap), mostly too low. That missed our marks, but beat predicting no change between like cases. Against 36 measured valence offsets at insulators, HSE06 was 0.73 eV off on average (36% of their size), mostly too low. That missed our marks, but beat predicting no change between like cases. HSE06's isotropic hyperfine couplings were a median of 22% from 9 measured ones. That missed our marks, but beat predicting no change between like cases."], "members": [{"member": "6.2 Å into the GaN from interface 2, the N face, (000-1), of GaN under Al₂SiO₅ (at N61, which was bonded to four Ga)", "HSE06": 2.98, "HISS": 3.48, "TASK": 2.54, "r²SCAN": 2.32}, {"member": "4.1 Å into the GaN from interface 1, the Ga face, (0001), of GaN under Al₂SiO₅ (at N98, which was bonded to four Ga)", "HSE06": 2.95, "HISS": 3.49, "TASK": 2.51, "r²SCAN": 2.28}, {"member": "1.5 Å into the GaN from interface 1, the Ga face, (0001), of GaN under Al₂SiO₅ (at N122, which was bonded to four Ga)", "note": "In HSE06 these two charges are never the lowest together. In HSE06's charge +3, +2 and +1 a neighbouring O has moved into the vacant site and left its own, which makes another defect. So a level between such a charge and another joins two different defects. In HSE06 these atoms have left their sites in the clean stack, by up to 2.6 Å: in charge +3, O217; in charge +2, O158 and O217. The energies and levels of such a charge include that rearrangement. In HSE06's charge +2 the stack has rebonded well beyond the defect, and an atom over 5 Å away has moved by over 1 Å. Its energy and levels include that rearrangement. A cell of twice the area moves HSE06's energy of charge +3 by -0.42 eV and +2 by -0.20 eV, so the values aren't converged to better than that. In a cell of twice the area, charge +3 and +2 relaxed to other bonds, which is part of its change there. In a cell of twice the area, charge −2 didn't stay at the defect or gave no result, so it may be bound only by the small cell.", "HSE06": 3.39, "HISS": 3.92, "TASK": 2.81, "r²SCAN": 2.69}], "agreement": {"margin": 0.05, "HISS against HSE06": {"on_each_member's_sign": {"agree": 3, "disagree": 0}, "on_each_pair's_order": {"agree": 2, "disagree": 0, "too_close_to_tell": 1}, "mean_difference": 0.523, "mean_absolute_difference_as_percent_of_the_mean_size": 16.8, "mean_absolute_difference_in_changes_between_members_as_percent_of_their_mean_size": 9.1}, "TASK against HSE06": {"on_each_member's_sign": {"agree": 3, "disagree": 0}, "on_each_pair's_order": {"agree": 2, "disagree": 0, "too_close_to_tell": 1}, "mean_difference": -0.487, "mean_absolute_difference_as_percent_of_the_mean_size": 15.7, "mean_absolute_difference_in_changes_between_members_as_percent_of_their_mean_size": 31.8}, "r²SCAN against HSE06": {"on_each_member's_sign": {"agree": 3, "disagree": 0}, "on_each_pair's_order": {"agree": 2, "disagree": 0, "too_close_to_tell": 1}, "mean_difference": -0.677, "mean_absolute_difference_as_percent_of_the_mean_size": 21.8, "mean_absolute_difference_in_changes_between_members_as_percent_of_their_mean_size": 9.1}}}, {"quantity": "the level 0/−1, in eV over the valence edge of GaN", "methods_and_checks": ["Plane-wave PAW DFT, with waves that fade out about a cutoff of 510 eV and end at 561, the one k-point (¼, ¼, ¼) and 0.01 eV of Gaussian smearing. The meta-GGA r²SCAN and the screened hybrid HSE06 each relaxed all the atoms, at a fixed lattice. Each cell is a periodic stack of 200 to 350 atoms or so, and a charge's images are corrected for in a model of layered dielectrics. Each charge has the lowest form that a search found near that site with the charge kept at the defect. Where a level lies outside the stack's gap, one of its charges is only metastable, and may lie several eV over a form that gives its carrier to the bands. A layer's band edges are calculated apart, in the same functional on a k-mesh, and lined up by the potential at its inner atoms. They are the bulk material's, and lack a thin layer's confinement, though a monolayer's are those of the lone sheet. A crystal's have r²SCAN's shift from spin–orbit coupling, which nothing else has, and a glass's lie in the tails of its bands. Against 10 measured levels of dangling bonds at Si and SiC under SiO₂, HSE06 was 0.58 eV off on average (28% of the gap). That failed our check, as it did no better between like cases than predicting no change. On Si its +1/0 levels were on average 0.31 eV too low (28%), and its 0/−1 levels 0.13 eV too high (12%). On SiC those of a C adatom over a second-layer C, which may not be the measured centre, were 2.01 eV too high (62%). On the hollow site, which was tried afterwards, its +1/0 level was 0.43 eV too low (13%), and its 0/−1 level 0.92 eV too high (28%). Against 46 measured levels of main-group defects in bulk crystals, placed in the middle of such stacks' channels, HSE06 gave a value for 43, and was 0.13 eV off on average (7% of the gap). That missed our marks, but beat predicting no change between like cases. Against 24 measured levels of transition metals placed likewise, HSE06 was 0.18 eV off on average (13% of the gap). That passed our check. Against 9 measured levels in insulators, which are less surely assigned, HSE06 gave a value for 7, and was 0.54 eV off on average (8% of the insulator's calculated gap), mostly too low. That missed our marks, but beat predicting no change between like cases. Against 36 measured valence offsets at insulators, HSE06 was 0.73 eV off on average (36% of their size), mostly too low. That missed our marks, but beat predicting no change between like cases. HSE06's isotropic hyperfine couplings were a median of 22% from 9 measured ones. That missed our marks, but beat predicting no change between like cases."], "members": [{"member": "6.2 Å into the GaN from interface 2, the N face, (000-1), of GaN under Al₂SiO₅ (at N61, which was bonded to four Ga)", "HSE06": 3.06, "HISS": 3.55, "TASK": 2.6, "r²SCAN": 2.49}, {"member": "4.1 Å into the GaN from interface 1, the Ga face, (0001), of GaN under Al₂SiO₅ (at N98, which was bonded to four Ga)", "HSE06": 3.06, "HISS": 3.57, "TASK": 2.61, "r²SCAN": 2.48}, {"member": "1.5 Å into the GaN from interface 1, the Ga face, (0001), of GaN under Al₂SiO₅ (at N122, which was bonded to four Ga)", "note": "In HSE06 these two charges are never the lowest together. In HSE06's charge +3, +2 and +1 a neighbouring O has moved into the vacant site and left its own, which makes another defect. So a level between such a charge and another joins two different defects. In HSE06 these atoms have left their sites in the clean stack, by up to 2.6 Å: in charge +3, O217; in charge +2, O158 and O217. The energies and levels of such a charge include that rearrangement. In HSE06's charge +2 the stack has rebonded well beyond the defect, and an atom over 5 Å away has moved by over 1 Å. Its energy and levels include that rearrangement. A cell of twice the area moves HSE06's energy of charge +3 by -0.42 eV and +2 by -0.20 eV, so the values aren't converged to better than that. In a cell of twice the area, charge +3 and +2 relaxed to other bonds, which is part of its change there. In a cell of twice the area, charge −2 didn't stay at the defect or gave no result, so it may be bound only by the small cell.", "HSE06": 2.76, "HISS": 3.26, "TASK": 2.28, "r²SCAN": 2.19}], "agreement": {"margin": 0.05, "HISS against HSE06": {"on_each_member's_sign": {"agree": 3, "disagree": 0}, "on_each_pair's_order": {"agree": 2, "disagree": 0, "too_close_to_tell": 1}, "mean_difference": 0.5, "mean_absolute_difference_as_percent_of_the_mean_size": 16.9, "mean_absolute_difference_in_changes_between_members_as_percent_of_their_mean_size": 6.7}, "TASK against HSE06": {"on_each_member's_sign": {"agree": 3, "disagree": 0}, "on_each_pair's_order": {"agree": 2, "disagree": 0, "too_close_to_tell": 1}, "mean_difference": -0.463, "mean_absolute_difference_as_percent_of_the_mean_size": 15.7, "mean_absolute_difference_in_changes_between_members_as_percent_of_their_mean_size": 10.0}, "r²SCAN against HSE06": {"on_each_member's_sign": {"agree": 3, "disagree": 0}, "on_each_pair's_order": {"agree": 2, "disagree": 0, "too_close_to_tell": 1}, "mean_difference": -0.573, "mean_absolute_difference_as_percent_of_the_mean_size": 19.4, "mean_absolute_difference_in_changes_between_members_as_percent_of_their_mean_size": 3.3}}}, {"quantity": "the formation energy of charge +3, in eV, with atoms exchanged with their elements and the Fermi level at the valence edge of GaN", "methods_and_checks": ["Plane-wave PAW DFT, with waves that fade out about a cutoff of 510 eV and end at 561, the one k-point (¼, ¼, ¼) and 0.01 eV of Gaussian smearing. The meta-GGA r²SCAN and the screened hybrid HSE06 each relaxed all the atoms, at a fixed lattice. Each cell is a periodic stack of 200 to 350 atoms or so, and a charge's images are corrected for in a model of layered dielectrics. Each charge has the lowest form that a search found near that site with the charge kept at the defect. Where a level lies outside the stack's gap, one of its charges is only metastable, and may lie several eV over a form that gives its carrier to the bands. A layer's band edges are calculated apart, in the same functional on a k-mesh, and lined up by the potential at its inner atoms. They are the bulk material's, and lack a thin layer's confinement, though a monolayer's are those of the lone sheet. A crystal's have r²SCAN's shift from spin–orbit coupling, which nothing else has, and a glass's lie in the tails of its bands. Against 10 measured levels of dangling bonds at Si and SiC under SiO₂, HSE06 was 0.58 eV off on average (28% of the gap). That failed our check, as it did no better between like cases than predicting no change. On Si its +1/0 levels were on average 0.31 eV too low (28%), and its 0/−1 levels 0.13 eV too high (12%). On SiC those of a C adatom over a second-layer C, which may not be the measured centre, were 2.01 eV too high (62%). On the hollow site, which was tried afterwards, its +1/0 level was 0.43 eV too low (13%), and its 0/−1 level 0.92 eV too high (28%). Against 46 measured levels of main-group defects in bulk crystals, placed in the middle of such stacks' channels, HSE06 gave a value for 43, and was 0.13 eV off on average (7% of the gap). That missed our marks, but beat predicting no change between like cases. Against 24 measured levels of transition metals placed likewise, HSE06 was 0.18 eV off on average (13% of the gap). That passed our check. Against 9 measured levels in insulators, which are less surely assigned, HSE06 gave a value for 7, and was 0.54 eV off on average (8% of the insulator's calculated gap), mostly too low. That missed our marks, but beat predicting no change between like cases. Against 36 measured valence offsets at insulators, HSE06 was 0.73 eV off on average (36% of their size), mostly too low. That missed our marks, but beat predicting no change between like cases. HSE06's isotropic hyperfine couplings were a median of 22% from 9 measured ones. That missed our marks, but beat predicting no change between like cases."], "members": [{"member": "6.2 Å into the GaN from interface 2, the N face, (000-1), of GaN under Al₂SiO₅ (at N61, which was bonded to four Ga)", "HSE06": 0.28, "HISS": -0.5, "r²SCAN": 2.12}, {"member": "4.1 Å into the GaN from interface 1, the Ga face, (0001), of GaN under Al₂SiO₅ (at N98, which was bonded to four Ga)", "HSE06": 0.29, "HISS": -0.53, "r²SCAN": 2.14}, {"member": "1.5 Å into the GaN from interface 1, the Ga face, (0001), of GaN under Al₂SiO₅ (at N122, which was bonded to four Ga)", "note": "In HSE06's charge +3, +2 and +1 a neighbouring O has moved into the vacant site and left its own, which makes another defect. So a level between such a charge and another joins two different defects. In HSE06 these atoms have left their sites in the clean stack, by up to 2.6 Å: in charge +3, O217; in charge +2, O158 and O217. The energies and levels of such a charge include that rearrangement. In HSE06's charge +2 the stack has rebonded well beyond the defect, and an atom over 5 Å away has moved by over 1 Å. Its energy and levels include that rearrangement. A cell of twice the area moves HSE06's energy of charge +3 by -0.42 eV and +2 by -0.20 eV, so the values aren't converged to better than that. In a cell of twice the area, charge +3 and +2 relaxed to other bonds, which is part of its change there. In a cell of twice the area, charge −2 didn't stay at the defect or gave no result, so it may be bound only by the small cell.", "HSE06": -3.65, "HISS": -4.62, "r²SCAN": -1.69}], "agreement": {"margin": 0.05, "all methods": {"on_each_member's_sign": {"agree": 1, "disagree": 2}, "on_each_pair's_order": {"agree": 2, "disagree": 0, "too_close_to_tell": 1}}, "HISS against HSE06": {"on_each_member's_sign": {"agree": 1, "disagree": 2}, "on_each_pair's_order": {"agree": 2, "disagree": 0, "too_close_to_tell": 1}, "mean_difference": -0.857, "mean_absolute_difference_as_percent_of_the_mean_size": 60.9, "mean_absolute_difference_in_changes_between_members_as_percent_of_their_mean_size": 4.8}, "r²SCAN against HSE06": {"on_each_member's_sign": {"agree": 3, "disagree": 0}, "on_each_pair's_order": {"agree": 2, "disagree": 0, "too_close_to_tell": 1}, "mean_difference": 1.88, "mean_absolute_difference_as_percent_of_the_mean_size": 133.9, "mean_absolute_difference_in_changes_between_members_as_percent_of_their_mean_size": 3.0}}}, {"quantity": "the formation energy of charge +2, in eV, with atoms exchanged with their elements and the Fermi level at the valence edge of GaN", "methods_and_checks": ["Plane-wave PAW DFT, with waves that fade out about a cutoff of 510 eV and end at 561, the one k-point (¼, ¼, ¼) and 0.01 eV of Gaussian smearing. The meta-GGA r²SCAN and the screened hybrid HSE06 each relaxed all the atoms, at a fixed lattice. Each cell is a periodic stack of 200 to 350 atoms or so, and a charge's images are corrected for in a model of layered dielectrics. Each charge has the lowest form that a search found near that site with the charge kept at the defect. Where a level lies outside the stack's gap, one of its charges is only metastable, and may lie several eV over a form that gives its carrier to the bands. A layer's band edges are calculated apart, in the same functional on a k-mesh, and lined up by the potential at its inner atoms. They are the bulk material's, and lack a thin layer's confinement, though a monolayer's are those of the lone sheet. A crystal's have r²SCAN's shift from spin–orbit coupling, which nothing else has, and a glass's lie in the tails of its bands. Against 10 measured levels of dangling bonds at Si and SiC under SiO₂, HSE06 was 0.58 eV off on average (28% of the gap). That failed our check, as it did no better between like cases than predicting no change. On Si its +1/0 levels were on average 0.31 eV too low (28%), and its 0/−1 levels 0.13 eV too high (12%). On SiC those of a C adatom over a second-layer C, which may not be the measured centre, were 2.01 eV too high (62%). On the hollow site, which was tried afterwards, its +1/0 level was 0.43 eV too low (13%), and its 0/−1 level 0.92 eV too high (28%). Against 46 measured levels of main-group defects in bulk crystals, placed in the middle of such stacks' channels, HSE06 gave a value for 43, and was 0.13 eV off on average (7% of the gap). That missed our marks, but beat predicting no change between like cases. Against 24 measured levels of transition metals placed likewise, HSE06 was 0.18 eV off on average (13% of the gap). That passed our check. Against 9 measured levels in insulators, which are less surely assigned, HSE06 gave a value for 7, and was 0.54 eV off on average (8% of the insulator's calculated gap), mostly too low. That missed our marks, but beat predicting no change between like cases. Against 36 measured valence offsets at insulators, HSE06 was 0.73 eV off on average (36% of their size), mostly too low. That missed our marks, but beat predicting no change between like cases. HSE06's isotropic hyperfine couplings were a median of 22% from 9 measured ones. That missed our marks, but beat predicting no change between like cases."], "members": [{"member": "6.2 Å into the GaN from interface 2, the N face, (000-1), of GaN under Al₂SiO₅ (at N61, which was bonded to four Ga)", "HSE06": 0.77, "HISS": 0.38, "r²SCAN": 2.03}, {"member": "4.1 Å into the GaN from interface 1, the Ga face, (0001), of GaN under Al₂SiO₅ (at N98, which was bonded to four Ga)", "HSE06": 0.74, "HISS": 0.31, "r²SCAN": 2.01}, {"member": "1.5 Å into the GaN from interface 1, the Ga face, (0001), of GaN under Al₂SiO₅ (at N122, which was bonded to four Ga)", "note": "In HSE06's charge +3, +2 and +1 a neighbouring O has moved into the vacant site and left its own, which makes another defect. So a level between such a charge and another joins two different defects. In HSE06 these atoms have left their sites in the clean stack, by up to 2.6 Å: in charge +3, O217; in charge +2, O158 and O217. The energies and levels of such a charge include that rearrangement. In HSE06's charge +2 the stack has rebonded well beyond the defect, and an atom over 5 Å away has moved by over 1 Å. Its energy and levels include that rearrangement. A cell of twice the area moves HSE06's energy of charge +3 by -0.42 eV and +2 by -0.20 eV, so the values aren't converged to better than that. In a cell of twice the area, charge +3 and +2 relaxed to other bonds, which is part of its change there. In a cell of twice the area, charge −2 didn't stay at the defect or gave no result, so it may be bound only by the small cell.", "HSE06": -1.18, "HISS": -1.69, "r²SCAN": 0.11}], "agreement": {"margin": 0.05, "all methods": {"on_each_member's_sign": {"agree": 2, "disagree": 1}, "on_each_pair's_order": {"agree": 2, "disagree": 0, "too_close_to_tell": 1}}, "HISS against HSE06": {"on_each_member's_sign": {"agree": 3, "disagree": 0}, "on_each_pair's_order": {"agree": 2, "disagree": 0, "too_close_to_tell": 1}, "mean_difference": -0.443, "mean_absolute_difference_as_percent_of_the_mean_size": 49.4, "mean_absolute_difference_in_changes_between_members_as_percent_of_their_mean_size": 6.2}, "r²SCAN against HSE06": {"on_each_member's_sign": {"agree": 2, "disagree": 1}, "on_each_pair's_order": {"agree": 2, "disagree": 0, "too_close_to_tell": 1}, "mean_difference": 1.27, "mean_absolute_difference_as_percent_of_the_mean_size": 142.0, "mean_absolute_difference_in_changes_between_members_as_percent_of_their_mean_size": 1.5}}}, {"quantity": "the formation energy of charge +1, in eV, with atoms exchanged with their elements and the Fermi level at the valence edge of GaN", "methods_and_checks": ["Plane-wave PAW DFT, with waves that fade out about a cutoff of 510 eV and end at 561, the one k-point (¼, ¼, ¼) and 0.01 eV of Gaussian smearing. The meta-GGA r²SCAN and the screened hybrid HSE06 each relaxed all the atoms, at a fixed lattice. Each cell is a periodic stack of 200 to 350 atoms or so, and a charge's images are corrected for in a model of layered dielectrics. Each charge has the lowest form that a search found near that site with the charge kept at the defect. Where a level lies outside the stack's gap, one of its charges is only metastable, and may lie several eV over a form that gives its carrier to the bands. A layer's band edges are calculated apart, in the same functional on a k-mesh, and lined up by the potential at its inner atoms. They are the bulk material's, and lack a thin layer's confinement, though a monolayer's are those of the lone sheet. A crystal's have r²SCAN's shift from spin–orbit coupling, which nothing else has, and a glass's lie in the tails of its bands. Against 10 measured levels of dangling bonds at Si and SiC under SiO₂, HSE06 was 0.58 eV off on average (28% of the gap). That failed our check, as it did no better between like cases than predicting no change. On Si its +1/0 levels were on average 0.31 eV too low (28%), and its 0/−1 levels 0.13 eV too high (12%). On SiC those of a C adatom over a second-layer C, which may not be the measured centre, were 2.01 eV too high (62%). On the hollow site, which was tried afterwards, its +1/0 level was 0.43 eV too low (13%), and its 0/−1 level 0.92 eV too high (28%). Against 46 measured levels of main-group defects in bulk crystals, placed in the middle of such stacks' channels, HSE06 gave a value for 43, and was 0.13 eV off on average (7% of the gap). That missed our marks, but beat predicting no change between like cases. Against 24 measured levels of transition metals placed likewise, HSE06 was 0.18 eV off on average (13% of the gap). That passed our check. Against 9 measured levels in insulators, which are less surely assigned, HSE06 gave a value for 7, and was 0.54 eV off on average (8% of the insulator's calculated gap), mostly too low. That missed our marks, but beat predicting no change between like cases. Against 36 measured valence offsets at insulators, HSE06 was 0.73 eV off on average (36% of their size), mostly too low. That missed our marks, but beat predicting no change between like cases. HSE06's isotropic hyperfine couplings were a median of 22% from 9 measured ones. That missed our marks, but beat predicting no change between like cases."], "members": [{"member": "6.2 Å into the GaN from interface 2, the N face, (000-1), of GaN under Al₂SiO₅ (at N61, which was bonded to four Ga)", "HSE06": 1.12, "HISS": 1.13, "r²SCAN": 1.87}, {"member": "4.1 Å into the GaN from interface 1, the Ga face, (0001), of GaN under Al₂SiO₅ (at N98, which was bonded to four Ga)", "HSE06": 1.12, "HISS": 1.12, "r²SCAN": 1.87}, {"member": "1.5 Å into the GaN from interface 1, the Ga face, (0001), of GaN under Al₂SiO₅ (at N122, which was bonded to four Ga)", "note": "In HSE06's charge +3, +2 and +1 a neighbouring O has moved into the vacant site and left its own, which makes another defect. So a level between such a charge and another joins two different defects. In HSE06 these atoms have left their sites in the clean stack, by up to 2.6 Å: in charge +3, O217; in charge +2, O158 and O217. The energies and levels of such a charge include that rearrangement. In HSE06's charge +2 the stack has rebonded well beyond the defect, and an atom over 5 Å away has moved by over 1 Å. Its energy and levels include that rearrangement. A cell of twice the area moves HSE06's energy of charge +3 by -0.42 eV and +2 by -0.20 eV, so the values aren't converged to better than that. In a cell of twice the area, charge +3 and +2 relaxed to other bonds, which is part of its change there. In a cell of twice the area, charge −2 didn't stay at the defect or gave no result, so it may be bound only by the small cell.", "HSE06": 0.6, "HISS": 0.58, "r²SCAN": 1.35}], "agreement": {"margin": 0.05, "all methods": {"on_each_member's_sign": {"agree": 3, "disagree": 0}, "on_each_pair's_order": {"agree": 2, "disagree": 0, "too_close_to_tell": 1}}, "HISS against HSE06": {"on_each_member's_sign": {"agree": 3, "disagree": 0}, "on_each_pair's_order": {"agree": 2, "disagree": 0, "too_close_to_tell": 1}, "mean_difference": -0.00333, "mean_absolute_difference_as_percent_of_the_mean_size": 1.1, "mean_absolute_difference_in_changes_between_members_as_percent_of_their_mean_size": 5.8}, "r²SCAN against HSE06": {"on_each_member's_sign": {"agree": 3, "disagree": 0}, "on_each_pair's_order": {"agree": 2, "disagree": 0, "too_close_to_tell": 1}, "mean_difference": 0.75, "mean_absolute_difference_as_percent_of_the_mean_size": 79.2, "mean_absolute_difference_in_changes_between_members_as_percent_of_their_mean_size": 0.0}}}, {"quantity": "the formation energy of charge 0, in eV, with atoms exchanged with their elements", "methods_and_checks": ["Plane-wave PAW DFT, with waves that fade out about a cutoff of 510 eV and end at 561, the one k-point (¼, ¼, ¼) and 0.01 eV of Gaussian smearing. The meta-GGA r²SCAN and the screened hybrid HSE06 each relaxed all the atoms, at a fixed lattice. Each cell is a periodic stack of 200 to 350 atoms or so, and a charge's images are corrected for in a model of layered dielectrics. Each charge has the lowest form that a search found near that site with the charge kept at the defect. Where a level lies outside the stack's gap, one of its charges is only metastable, and may lie several eV over a form that gives its carrier to the bands. A layer's band edges are calculated apart, in the same functional on a k-mesh, and lined up by the potential at its inner atoms. They are the bulk material's, and lack a thin layer's confinement, though a monolayer's are those of the lone sheet. A crystal's have r²SCAN's shift from spin–orbit coupling, which nothing else has, and a glass's lie in the tails of its bands. Against 10 measured levels of dangling bonds at Si and SiC under SiO₂, HSE06 was 0.58 eV off on average (28% of the gap). That failed our check, as it did no better between like cases than predicting no change. On Si its +1/0 levels were on average 0.31 eV too low (28%), and its 0/−1 levels 0.13 eV too high (12%). On SiC those of a C adatom over a second-layer C, which may not be the measured centre, were 2.01 eV too high (62%). On the hollow site, which was tried afterwards, its +1/0 level was 0.43 eV too low (13%), and its 0/−1 level 0.92 eV too high (28%). Against 46 measured levels of main-group defects in bulk crystals, placed in the middle of such stacks' channels, HSE06 gave a value for 43, and was 0.13 eV off on average (7% of the gap). That missed our marks, but beat predicting no change between like cases. Against 24 measured levels of transition metals placed likewise, HSE06 was 0.18 eV off on average (13% of the gap). That passed our check. Against 9 measured levels in insulators, which are less surely assigned, HSE06 gave a value for 7, and was 0.54 eV off on average (8% of the insulator's calculated gap), mostly too low. That missed our marks, but beat predicting no change between like cases. Against 36 measured valence offsets at insulators, HSE06 was 0.73 eV off on average (36% of their size), mostly too low. That missed our marks, but beat predicting no change between like cases. HSE06's isotropic hyperfine couplings were a median of 22% from 9 measured ones. That missed our marks, but beat predicting no change between like cases."], "members": [{"member": "6.2 Å into the GaN from interface 2, the N face, (000-1), of GaN under Al₂SiO₅ (at N61, which was bonded to four Ga)", "HSE06": 4.1, "HISS": 4.61, "r²SCAN": 4.19}, {"member": "4.1 Å into the GaN from interface 1, the Ga face, (0001), of GaN under Al₂SiO₅ (at N98, which was bonded to four Ga)", "HSE06": 4.08, "HISS": 4.61, "r²SCAN": 4.15}, {"member": "1.5 Å into the GaN from interface 1, the Ga face, (0001), of GaN under Al₂SiO₅ (at N122, which was bonded to four Ga)", "note": "In HSE06's charge +3, +2 and +1 a neighbouring O has moved into the vacant site and left its own, which makes another defect. So a level between such a charge and another joins two different defects. In HSE06 these atoms have left their sites in the clean stack, by up to 2.6 Å: in charge +3, O217; in charge +2, O158 and O217. The energies and levels of such a charge include that rearrangement. In HSE06's charge +2 the stack has rebonded well beyond the defect, and an atom over 5 Å away has moved by over 1 Å. Its energy and levels include that rearrangement. A cell of twice the area moves HSE06's energy of charge +3 by -0.42 eV and +2 by -0.20 eV, so the values aren't converged to better than that. In a cell of twice the area, charge +3 and +2 relaxed to other bonds, which is part of its change there. In a cell of twice the area, charge −2 didn't stay at the defect or gave no result, so it may be bound only by the small cell.", "HSE06": 3.98, "HISS": 4.5, "r²SCAN": 4.04}], "agreement": {"margin": 0.05, "all methods": {"on_each_member's_sign": {"agree": 3, "disagree": 0}, "on_each_pair's_order": {"agree": 2, "disagree": 0, "too_close_to_tell": 1}}, "HISS against HSE06": {"on_each_member's_sign": {"agree": 3, "disagree": 0}, "on_each_pair's_order": {"agree": 2, "disagree": 0, "too_close_to_tell": 1}, "mean_difference": 0.52, "mean_absolute_difference_as_percent_of_the_mean_size": 12.8, "mean_absolute_difference_in_changes_between_members_as_percent_of_their_mean_size": 16.7}, "r²SCAN against HSE06": {"on_each_member's_sign": {"agree": 3, "disagree": 0}, "on_each_pair's_order": {"agree": 2, "disagree": 0, "too_close_to_tell": 1}, "mean_difference": 0.0733, "mean_absolute_difference_as_percent_of_the_mean_size": 1.8, "mean_absolute_difference_in_changes_between_members_as_percent_of_their_mean_size": 25.0}}}, {"quantity": "the formation energy of charge −1, in eV, with atoms exchanged with their elements and the Fermi level at the valence edge of GaN", "methods_and_checks": ["Plane-wave PAW DFT, with waves that fade out about a cutoff of 510 eV and end at 561, the one k-point (¼, ¼, ¼) and 0.01 eV of Gaussian smearing. The meta-GGA r²SCAN and the screened hybrid HSE06 each relaxed all the atoms, at a fixed lattice. Each cell is a periodic stack of 200 to 350 atoms or so, and a charge's images are corrected for in a model of layered dielectrics. Each charge has the lowest form that a search found near that site with the charge kept at the defect. Where a level lies outside the stack's gap, one of its charges is only metastable, and may lie several eV over a form that gives its carrier to the bands. A layer's band edges are calculated apart, in the same functional on a k-mesh, and lined up by the potential at its inner atoms. They are the bulk material's, and lack a thin layer's confinement, though a monolayer's are those of the lone sheet. A crystal's have r²SCAN's shift from spin–orbit coupling, which nothing else has, and a glass's lie in the tails of its bands. Against 10 measured levels of dangling bonds at Si and SiC under SiO₂, HSE06 was 0.58 eV off on average (28% of the gap). That failed our check, as it did no better between like cases than predicting no change. On Si its +1/0 levels were on average 0.31 eV too low (28%), and its 0/−1 levels 0.13 eV too high (12%). On SiC those of a C adatom over a second-layer C, which may not be the measured centre, were 2.01 eV too high (62%). On the hollow site, which was tried afterwards, its +1/0 level was 0.43 eV too low (13%), and its 0/−1 level 0.92 eV too high (28%). Against 46 measured levels of main-group defects in bulk crystals, placed in the middle of such stacks' channels, HSE06 gave a value for 43, and was 0.13 eV off on average (7% of the gap). That missed our marks, but beat predicting no change between like cases. Against 24 measured levels of transition metals placed likewise, HSE06 was 0.18 eV off on average (13% of the gap). That passed our check. Against 9 measured levels in insulators, which are less surely assigned, HSE06 gave a value for 7, and was 0.54 eV off on average (8% of the insulator's calculated gap), mostly too low. That missed our marks, but beat predicting no change between like cases. Against 36 measured valence offsets at insulators, HSE06 was 0.73 eV off on average (36% of their size), mostly too low. That missed our marks, but beat predicting no change between like cases. HSE06's isotropic hyperfine couplings were a median of 22% from 9 measured ones. That missed our marks, but beat predicting no change between like cases."], "members": [{"member": "6.2 Å into the GaN from interface 2, the N face, (000-1), of GaN under Al₂SiO₅ (at N61, which was bonded to four Ga)", "HSE06": 7.16, "HISS": 8.16, "r²SCAN": 6.68}, {"member": "4.1 Å into the GaN from interface 1, the Ga face, (0001), of GaN under Al₂SiO₅ (at N98, which was bonded to four Ga)", "HSE06": 7.13, "HISS": 8.18, "r²SCAN": 6.63}, {"member": "1.5 Å into the GaN from interface 1, the Ga face, (0001), of GaN under Al₂SiO₅ (at N122, which was bonded to four Ga)", "note": "In HSE06's charge +3, +2 and +1 a neighbouring O has moved into the vacant site and left its own, which makes another defect. So a level between such a charge and another joins two different defects. In HSE06 these atoms have left their sites in the clean stack, by up to 2.6 Å: in charge +3, O217; in charge +2, O158 and O217. The energies and levels of such a charge include that rearrangement. In HSE06's charge +2 the stack has rebonded well beyond the defect, and an atom over 5 Å away has moved by over 1 Å. Its energy and levels include that rearrangement. A cell of twice the area moves HSE06's energy of charge +3 by -0.42 eV and +2 by -0.20 eV, so the values aren't converged to better than that. In a cell of twice the area, charge +3 and +2 relaxed to other bonds, which is part of its change there. In a cell of twice the area, charge −2 didn't stay at the defect or gave no result, so it may be bound only by the small cell.", "HSE06": 6.75, "HISS": 7.76, "r²SCAN": 6.23}], "agreement": {"margin": 0.05, "all methods": {"on_each_member's_sign": {"agree": 3, "disagree": 0}, "on_each_pair's_order": {"agree": 2, "disagree": 0, "too_close_to_tell": 1}}, "HISS against HSE06": {"on_each_member's_sign": {"agree": 3, "disagree": 0}, "on_each_pair's_order": {"agree": 2, "disagree": 0, "too_close_to_tell": 1}, "mean_difference": 1.02, "mean_absolute_difference_as_percent_of_the_mean_size": 14.5, "mean_absolute_difference_in_changes_between_members_as_percent_of_their_mean_size": 12.2}, "r²SCAN against HSE06": {"on_each_member's_sign": {"agree": 3, "disagree": 0}, "on_each_pair's_order": {"agree": 2, "disagree": 0, "too_close_to_tell": 1}, "mean_difference": -0.5, "mean_absolute_difference_as_percent_of_the_mean_size": 7.1, "mean_absolute_difference_in_changes_between_members_as_percent_of_their_mean_size": 9.8}}}]}